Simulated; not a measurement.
{"formula": "NaCuZrS3", "space_group": "Cmcm", "property": "point defect", "of": {"defect": "Na on Cu's site"}, "method": {"name": "r²SCAN supercell at one k-point, searched from several starting structures in PBEsol, corrected for its size, and set against HSE06's band edges", "program": "VASP 6.6.1, with our DFT code for the band edges and the permittivity, and pydefect 0.10.1 for the correction"}, "notes": ["Charges from +2 to −2 were calculated, in a supercell of 60 atoms whose images lie 9.8 Å apart. There, at one mean-value k-point, away from Γ, VASP relaxed 17 defect structures with PBEsol, and then, with r²SCAN, the best at each charge that the defect held. A relaxation stops, often at its first step in the second functional, once it is predicted to gain under 4 meV more in the first or 8 meV in the second, and that gain is counted. One that runs out of steps may have up to 50 meV left. The size correction (after Kumagai and Oba) uses a static permittivity of 10 to 69 by axis.", "An electron that might trap itself beside it wasn't sought. Only the nearest neighbours are listed, so longer bonds may be left out.", "The remaining notes are on the crystal's structure and ground state.", "r²SCAN puts Cu's and Ag's filled d levels too high, so such a compound's gap is typically 0.6 to 1.1 eV too narrow, and can close."], "structure": {"cell": {"a": 3.704, "b": 12.969, "c": 9.782}, "sites": [["Na", "4c", 0, 0.2501, 0.25], ["Cu", "4c", 0, 0.5302, 0.25], ["Zr", "4a", 0, 0, 0], ["S", "4c", 0, 0.9229, 0.25], ["S", "8f", 0, 0.3693, 0.5604]], "relaxed_in": "r²SCAN", "starting_structure": "a calculated one from the Materials Project"}, "values": {"host_band_gap_eV": 1.4, "stable_charges": [0], "transition_levels": [], "formation_energy_with_fermi_level_at_valence_band_top_eV": {"+2": 3.08, "0": 2.09}, "formation_energy_with_fermi_level_in_mid_gap_eV": 2.09, "growth_for_these_energies": {"favours_the_defect": "most", "chemical_potentials_from_elements_at_0_K_eV": {"Na": -1.83, "Cu": 0.0}, "in_equilibrium_with": ["solid Na₂ZrS₃ from the Materials Project"]}, "opposite_growth": {"chemical_potentials_from_elements_at_0_K_eV": {"Na": -2.29, "Cu": -0.02}, "in_equilibrium_with": ["solid Cu₂ZrS₃ (structure by analogy)"], "adds_to_formation_energy_eV": 0.44}}, "ground_state": {"method": "r²SCAN", "program": "our DFT code", "energy_above_hull_meV_per_atom": 0, "magnetic_order": "none"}, "notes_on_the_results": {"notes": ["Aligned by the mean electrostatic potential, HSE06's valence-band top lies 0.52 eV below r²SCAN's, and its conduction-band bottom 0.09 eV above r²SCAN's, whose gap is 0.79 eV with the supercell's settings. Unless it is said below, a deep level stays put while those edges move, so its depth changes by that edge's shift.", "The defect is neutral at every Fermi level, with no level in the gap. No positive state was found to be stable in the gap (though the crossing (+2/0) lies only 0.50 eV inside the valence band).", "At a charge of 0, it has 4 S at 2.48 Å, where Cu had 4 S at 2.27 to 2.32 Å."], "on_the_method": {"known_error": "This sort of defect wasn't checked systematically, but donors' levels deeper than 0.1 eV were 0.4 eV from measured ones on average, and anion vacancies' 0.6 eV; formation energies were 0.5 eV off for Schottky and Frenkel pairs, nearly all in halides, and a like calculation of neutral oxygen vacancies was 0.8 eV off."}}, "run_times": {"this_property": ["Our DFT code, r²SCAN single point (12 atoms, 48 k-points): 5 s on 4 vCPUs (AMD EPYC).", "Our DFT code, HSE06 single point with band energies (12 atoms, 96 k-points, bands at 1 k-point): 95 s on 16 vCPUs (AMD EPYC).", "Our DFT code, r²SCAN single point with band energies (12 atoms, 96 k-points, bands at 4 k-points): 12 s on 4 vCPUs (AMD EPYC).", "Our DFT code, r²SCAN DFPT Γ-point phonons, permittivity and Born charges with their ground state (12 atoms, 120 k-points, 675-point k-mesh for the density and further k-points of its own for the field's response): 2.2 min on 16 vCPUs (AMD EPYC).", "pydefect, finite-size charge corrections, 15 runs: 2 to 5 s each on 4 vCPUs (AMD EPYC), summing to 48 s.", "Its runs, timed or not, include those on the perfect crystal, and any on an element, but not those behind its hull of competing phases."]}}